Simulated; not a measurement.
{"formula": "PbSe", "space_group": "Fm-3m", "property": "the gap in a hybrid made for molecules, with unscreened exchange at long range", "method": {"name": "a long-range corrected hybrid, starting from the crystal as relaxed in r²SCAN+rVV10", "program": "dft", "settings": {"hybrid": "CAM-B3LYP"}, "run_in": "CAM-B3LYP", "as_run": ["The DFT code calculated the crystal as relaxed in r²SCAN+rVV10, with no atom moved, in CAM-B3LYP, which has 19% exact exchange at short range and 65% at long range, with parameters fitted to molecules."], "in_general": "CAM-B3LYP (Yanai et al., 2004) and LC-ωPBE (Vydrov and Scuseria, 2006) lack a crystal's screening. Spin–orbit coupling and zero-point motion are left out. Allowing for those, in our tests CAM-B3LYP's gaps were 1 to 3 eV too wide in semiconductors and main-group oxides, and LC-ωPBE's 4 to 5, reaching 5 and 7 with partly filled d shells. CAM-B3LYP was within about 1 eV in alkali halides and alkaline-earth fluorides. The DFT code gives the levels and the moments. Our own scripts find the band edges, taking levels between the k-mesh's points from a like hybrid of shorter range.", "caveats": ["Spin–orbit coupling, which is left out, may narrow this gap. In our tests on 186 insulators with lead, pooled over methods from PBE and r²SCAN to hybrids and G₀W₀, it took 0.3 eV off the gap in the median, and up to 1.4."]}, "notes": ["The DFT code calculated the crystal as relaxed in r²SCAN+rVV10, with no atom moved, in CAM-B3LYP, which has 19% exact exchange at short range and 65% at long range, with parameters fitted to molecules."], "structure": {"cell": {"a": 6.14}, "sites": [["Pb", "4a", 0, 0, 0], ["Se", "4b", 0.5, 0.5, 0.5]], "relaxed_in": "r²SCAN+rVV10", "starting_structure": "a measured one from the Crystallography Open Database"}, "values": {"band_gap_by_CAM-B3LYP_in_eV": 2.94}, "notes_on_the_results": {"notes": ["Band gap (CAM-B3LYP): 2.94 eV, direct, at L. Spin–orbit coupling, which is left out, may narrow this gap. In our tests on 186 insulators with lead, pooled over methods from PBE and r²SCAN to hybrids and G₀W₀, it took 0.3 eV off the gap in the median, and up to 1.4. r²SCAN+rVV10's own gap is 0.57 eV, and direct."]}, "run_times": {"this_calculation": ["CAM-B3LYP single point (2 atoms, 6×6×6 k-mesh): 6 s on 16 vCPUs (Intel Xeon)."]}}